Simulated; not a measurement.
{"formula": "MoO3", "space_group": "Pna2_1", "property": "point defect", "of": {"defect": "interstitial O"}, "method": {"name": "r²SCAN supercell at one k-point, searched from several starting structures in PBEsol, relaxed in VASP, given its energies by single points in our DFT code, corrected for its size, and set against HSE06's band edges", "program": "VASP 6.6.1 for the supercells' structures, with our DFT code for their energies, our DFT code for the band edges and the permittivity, and pydefect 0.10.1 for the correction", "known_error": "This sort of defect wasn't checked systematically, but donors' levels deeper than 0.1 eV were 0.4 eV from measured ones on average, and anion vacancies' 0.6 eV; formation energies were 0.5 eV off for Schottky and Frenkel pairs, nearly all in halides, and a like calculation of neutral oxygen vacancies was 0.8 eV off. All those tests but the oxygen vacancies' had VASP's energies for the supercells, and not our DFT code's. The cells weren't relaxed again in our DFT code, which would usually change the energies only slightly. A capture's relaxation and emission peak are more sensitive to that."}, "notes": ["Charges from +2 to −2 were calculated, in a supercell of 64 atoms whose images lie 10.6 Å apart. There, at one mean-value k-point, away from Γ, VASP relaxed 19 defect structures with PBEsol, and then, with r²SCAN, the best at each charge that the defect held. A relaxation stops, often at its first step in the second functional, once it is predicted to gain under 4 meV more in the first or 8 meV in the second, and that gain is counted. One that runs out of steps may have up to 50 meV left. The size correction (after Kumagai and Oba) uses a static permittivity of 10 to 125 by axis.", "Each charge's spin was chosen in PBEsol, at a k-point that splits degenerate levels, so a higher one may be the true one. Only its likeliest places were calculated, so a lower one may have been missed. Only the nearest neighbours are listed, so longer bonds may be left out. In such a compound of Mo, HSE06's gap may be too wide as well as too narrow, and the levels' depths err with it. The edges' error also passes into the formation energies of charged states, and of those with a shallow or localised carrier.", "The remaining notes are on the crystal's structure and ground state.", "The gap in r²SCAN is typically 20 to 30% too narrow, by our tests."], "structure": {"cell": {"a": 5.587, "b": 5.423, "c": 7.164}, "sites": [["Mo", "4a", 0.0834, 0.006, 0], ["O", "4a", 0.0083, 0.9309, 0.2479], ["O", "4a", 0.1987, 0.2867, 0.4594], ["O", "4a", 0.2512, 0.7711, 0.5362]], "relaxed_in": "r²SCAN", "starting_structure": "a calculated one from the Alexandria database"}, "values": {"host_band_gap_eV": 3.08, "stable_charges": [2, 1, 0, -2], "transition_levels": [{"charges": "+2/+1", "above_valence_band_eV": 0.91, "below_conduction_band_eV": 2.17}, {"charges": "+1/0", "above_valence_band_eV": 1.93, "below_conduction_band_eV": 1.15}, {"charges": "0/-2", "above_valence_band_eV": 2.32, "below_conduction_band_eV": 0.76}], "formation_energy_with_fermi_level_at_valence_band_top_eV": {"+2": -0.04, "+1": 0.87, "0": 2.8, "-1": 5.91, "-2": 7.44}, "formation_energy_with_fermi_level_in_mid_gap_eV": 2.41, "growth_for_these_energies": {"favours_the_defect": "most", "chemical_potentials_from_elements_at_0_K_eV": {"O": -1.1}, "in_equilibrium_with": ["O₂ gas at 1000 K and 1 bar"]}, "opposite_growth": {"chemical_potentials_from_elements_at_0_K_eV": {"O": -1.23}, "in_equilibrium_with": ["solid Mo₉O₂₆ from the Materials Project"], "adds_to_formation_energy_eV": 0.13}, "unpaired_electrons": {"+2": 0, "+1": 1, "0": 0, "-2": 0}, "capture_of_a_carrier": {"charge_before": 0, "captures": "hole", "zero_phonon_line_eV": 1.93, "relaxation_energy_eV": null, "mean_phonon_energy_meV": null, "huang_rhys_factor": null, "classical_barrier_to_nonradiative_capture_eV": null, "emission_peak_if_radiative_eV": null, "emission_width_at_300_K_eV": null}}, "ground_state": {"method": "r²SCAN", "program": "our DFT code", "energy_above_hull_meV_per_atom": 0, "magnetic_order": "none"}, "notes_on_the_results": {"notes": ["Aligned by the mean electrostatic potential, HSE06's valence-band top lies 0.65 eV below r²SCAN's, and its conduction-band bottom 0.24 eV above r²SCAN's, whose gap is 2.19 eV with the supercell's settings. Unless it is said below, a deep level stays put while those edges move, so its depth changes by that edge's shift.", "The formation energies and levels are from single points in our DFT code with r²SCAN, at the same k-point, on the structures that VASP relaxed: the perfect cell's and the defect's at charges of +2, +1, 0, −1 and −2. The elements' energies are our DFT code's too, as the chemical potentials are. The structures, the spins, the orbitals that decide which states count and the relaxation that follows a capture are VASP's. So are r²SCAN's own gap and band edges above, and the energy by which the perfect crystal traps a carrier, which therefore compares only roughly with the energies here.", "The level (0/−2) takes more than one electron at once (negative U), and there the charge −1 lies 0.79 eV higher.", "At a charge of −2, it has 1 Mo at 1.67 Å, and one Mo atom has moved 0.9 Å towards it. At a charge of 0, it has 1 O at 1.42 Å. At a charge of +1, with one unpaired electron and 90% of the atoms' spin on two O, it has 1 O at 1.32 Å. At a charge of +2, it has 2 O at 1.44 Å.", "From its element at 0 K, whatever else that would form, it costs 1.10 eV less.", "At a charge of 0 the defect can capture a hole from the valence-band top, which frees 1.93 eV. The energy that the atoms then give to phonons is uncertain, since before they move the captured carrier may lie partly in a band, so it isn't given, and nor is what follows from it. Any error in HSE06's gap passes into these energies. The hole is taken from its band's edge, though by this method it first traps itself in this crystal, by 0.35 eV, which would lower the zero-phonon line by as much.", "O₂ is taken as no richer than at 1000 K and 1 bar, and all else is at 0 K. With the Fermi level less than 0.02 eV above the valence-band top its energy is below zero, so it would form until it had pushed the Fermi level back."]}, "run_times": {"this_property": ["Our DFT code, r²SCAN single point, 7 runs: from 8 s (16 atoms, 48 k-points) to 46 s (65 atoms, 1 k-point, charged cell) on 4 vCPUs, summing to 3.1 min.", "Our DFT code, HSE06 single point with band energies (16 atoms, 54 k-points, bands at 3 k-points): 83 s on 16 vCPUs (AMD EPYC).", "Our DFT code, r²SCAN single point with band energies (16 atoms, 96 k-points, bands at 4 k-points): 16 s on 4 vCPUs (AMD EPYC).", "Our DFT code, r²SCAN DFPT Γ-point phonons, permittivity and Born charges with their ground state (16 atoms, 72 k-points, further k-points of its own for the field's response): 51 s on 16 vCPUs (AMD EPYC).", "Our DFT code, r²SCAN DFPT Γ-point phonons with their ground state (16 atoms, 280 k-points): 91 s on 16 vCPUs (AMD EPYC).", "pydefect, finite-size charge corrections, 19 runs: 2 to 3 s each on 4 vCPUs (AMD EPYC), summing to 52 s.", "Its runs, timed or not, include those on the perfect crystal, and any on an element, but not those behind its hull of competing phases."]}}